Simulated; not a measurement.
{"formula": "KSe3", "space_group": "C2", "property": "piezoelectric response", "method": {"name": "r²SCAN+rVV10, from the Berry phases and stresses of strained cells, the Born charges and the vibrations at Γ, at 0 K, with the response to a field in r²SCAN", "program": "dft", "known_error": "In our tests of r²SCAN on three crystals like wurtzite, d₃₃ was 2 to 20% from the measured one, and a soft crystal's coefficients, or those whose electrons' and atoms' parts largely cancel, can be much further off."}, "notes": ["The coefficients are the independent ones of one domain, in Voigt's notation, with x along a and y in the plane of a and b. e is for a held strain, and d for a free crystal. Both change sign in the inverted crystal."], "caution": "Some of these results are doubtful; see the notes after them.", "values": {"largest_longitudinal_e_C_per_m2": 0.33, "largest_longitudinal_d_pC_per_N": null, "largest_shear_d_pC_per_N": null, "size_of_hydrostatic_d_pC_per_N": null, "largest_longitudinal_g_mV_m_per_N": null, "largest_thickness_coupling_k2_percent": null, "largest_shear_thickness_coupling_k2_percent": null, "largest_clamped_film_e31f_C_per_m2": 0.33, "largest_harvesting_figure_GPa": 1.0, "e_C_per_m2": {"e14": 0.11, "e16": -0.04, "e21": -0.14, "e22": 0.29, "e23": 0.36, "e25": -0.05, "e34": 0.12, "e36": 0.07}, "d_pC_per_N": null, "elastic_constants_GPa": {"C11": 26.7, "C12": 3.3, "C13": 12.5, "C22": 34.0, "C23": 10.1, "C33": 27.9, "C44": 3.3, "C55": 8.1, "C66": 2.9, "C15": -8.0, "C25": -1.4, "C35": -3.4, "C46": -1.3}}, "structure": {"cell": {"a": 11.207, "b": 5.376, "c": 8.107, "beta": 95.52}, "sites": [["K", "4c", 0.0728, 0, 0.2547], ["Se", "4c", 0.1349, 0.5089, 0.7045], ["Se", "4c", 0.1113, 0.4958, -0.0078], ["Se", "4c", 0.1966, 0.91, 0.6355]], "relaxed_in": "r²SCAN+rVV10", "starting_structure": "a calculated one from the Materials Project"}, "ground_state": {"method": "r²SCAN+rVV10", "program": "dft", "energy_above_hull_meV_per_atom": 67, "magnetic_order": "none"}, "notes_on_the_results": {"notes": ["Strain coefficients, for a free crystal, as calculated but too unsure to count: d₁₄ = 32.7, d₁₆ = 0.9, d₂₁ = −19.3, d₂₂ = 4.5, d₂₃ = 18.0, d₂₅ = −16.6, d₃₄ = 55.4 and d₃₆ = 49.8 pC/N.", "The longitudinal e is largest in size along (x, y, z) = (0.09, 0.79, 0.60), at +0.33 C/m². Of that, −0.07 comes from the electrons with the atoms held, and +0.40 from the atoms' shifts.", "The coupling k² of a plate's longitudinal thickness vibration is too unsure to count as a result, since a strain or a vibration is so soft that a small error in its stiffness would change it by more than a quarter. A shear thickness vibration's k² is too unsure to count as a result, since a small error in the forces would change it by more than a quarter.", "In a film that its substrate holds in the plane, the transverse coefficient e₃₁,f, which is the charge on its faces for a stretch in the plane, is up to 0.33 C/m² in size, with the film's normal along (x, y, z) = (0.47, 0.88, 0.00). With that normal, e₃₁,f is +0.33 C/m² for a stretch along (x, y, z) = (−0.23, 0.12, 0.97), against −0.02 for one across that. Of the +0.33, +0.19 comes from the electrons with the atoms held, and +0.14 from the atoms' shifts, to which the vibration at 52 cm⁻¹ (88% Se and 12% K, by kinetic energy) gives +0.10. The harvesting figure e₃₁,f²/ε is up to 1.0 GPa, with the normal along (x, y, z) = (0.55, 0.84, 0.00), where the film's relative permittivity is 11.8.", "The strain coefficients d are too unsure to count one by one, since together they would change by more than a quarter with C₁₁, C₂₂, … C₆₆ each 1 GPa stiffer and the vibrations stiffer by their likely error. Most of that change comes from the elastic constants. So stiffened, the largest longitudinal d would be 14.5 pC/N, a plate's largest voltage coefficient g would be 135 mV m/N and the largest shear coefficient would be 28.9 pC/N. The hydrostatic coefficient is too unsure to count as a result, since a small error in the forces would change it by more than a quarter. The least principal strain coefficient for a field along the polar axis is too unsure to count as a result, since a small error in the forces would change it by more than a quarter.", "Those oversensitive figures came out as follows: the longitudinal k² 4.1%, the shear k² 10.7%, the largest longitudinal d 33.2 pC/N, a plate's largest g 263.4 mV m/N, the largest shear coefficient 77.6 pC/N, the hydrostatic coefficient 3.2 pC/N and the least principal strain coefficient −19.7 pC/N.", "The lowest vibration at Γ, at 17 cm⁻¹, is too near zero to tell whether the crystal would distort.", "The remaining notes are on the crystal's structure and ground state.", "The crystal's relaxation moved far from the starting structure.", "Another structure of this formula, one built by analogy with a form of KS₃, in space group P2_1/c, lies 55 meV per atom below the crystal.", "At its size, the gap in r²SCAN+rVV10 is typically 20 to 40% too narrow, by our tests, and can be under half the real one."]}, "run_times": {"this_property": ["r²SCAN+rVV10 finite-difference Γ-point phonons with their ground state, 2 runs (8 atoms): 1.7 min (180 k-points) and 8.0 min (726 k-points) on 16 vCPUs (AMD EPYC).", "r²SCAN DFPT permittivity and Born charges with their ground state (8 atoms, 180 k-points, further k-points of its own for the field's response): 63 s on 16 vCPUs (AMD EPYC).", "r²SCAN+rVV10 single point with Berry-phase polarisation, 9 runs (8 atoms, 486 k-points): 26 to 57 s each on 16 vCPUs, summing to 5.5 min.", "Together these used 4.3 vCPU-hours."]}}